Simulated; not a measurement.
{"formula": "KEr(SeO4)2", "space_group": "P-3", "property": "refractive index and optical absorption", "method": {"name": "r²SCAN by independent particles, moved to HSE06's gap, without excitons, local fields, phonons or spin–orbit coupling", "program": "our DFT code", "known_error": "We have no test with 4f electrons held in the core, and in our tests on 54 other crystals with direct gaps over 1.2 eV, it missed the refractive index measured below the gap by 3% on average."}, "notes": ["The 4f electrons of Er are held in the core, so every transition from or to them is missing, and the real crystal can absorb light below these onsets.", "The onsets share the error of HSE06's gap. In our tests on 19 crystals other than halides to which it gave over 6 eV, HSE06 missed the measured gap, mostly an edge of absorption, by 0.65 eV on average, and was usually too narrow.", "The remaining notes are on the crystal's structure and ground state.", "Er is calculated as trivalent, with its 4f electrons held in the core, so their moment and levels are left out. Its PAW file is pslibrary's, regenerated with an added f projector that was set by agreement with VASP.", "The gap in r²SCAN is usually too narrow, but the 4f levels that are left out, above all Pr's and Tb's, can really lie inside a wide gap, and make the real one narrower still."], "values": {"refractive_index_at_long_wavelengths": 1.63, "electronic_permittivity": 2.67, "refractive_index_at_589_nm": 1.65, "refractive_index_at_589_nm_by_polarisation": {"across c": 1.64, "along c": 1.67}, "birefringence_at_long_wavelengths": 0.029, "birefringence_at_589_nm": 0.03, "abbe_number": 55, "onset_of_direct_absorption_at_1_per_μm_eV": 6.65, "onset_above_band_gap_eV": 0.6, "onset_of_direct_absorption_at_10_per_μm_eV": 7.12, "direct_absorption_at_589_nm_per_μm": 0, "efficiency_of_an_ideal_solar_cell_0.5_μm_thick_by_direct_absorption_percent": 0.0}, "structure": {"cell": {"a": 5.403, "c": 7.873}, "sites": [["K", "1a", 0, 0, 0], ["Er", "1b", 0, 0, 0.5], ["Se", "2d", "1/3", "2/3", 0.2506], ["O", "2d", "1/3", "2/3", 0.046], ["O", "6g", 0.0865, 0.3536, 0.325]], "relaxed_in": "r²SCAN", "starting_structure": "a calculated one from the Alexandria database"}, "ground_state": {"method": "r²SCAN", "program": "our DFT code", "energy_above_hull_meV_per_atom": 0, "magnetic_order_without_4f_moments": "none"}, "notes_on_the_results": {"notes": ["Every transition is moved up by 1.29 eV, which makes the least direct gap 6.09 eV, as in HSE06. The band gap in HSE06 is 6.05 eV, and without phonons nothing is absorbed between the two.", "The transition across r²SCAN's least direct gap, at Γ, is weak: its Kane energy 2|p|²/m is 0.07 eV, as a mean over polarisations (0.11 across c and 0.00 along c). That is summed over the 2 transitions within about 0.03 eV of the lowest. The first transition at that point whose mean Kane energy is 1 eV or more lies 1.01 eV higher.", "Direct absorption that is under 1 per μm, but can still matter in a thick piece, begins at the least direct gap of 6.09 eV.", "Up to 13 eV, the mean ε₂, smoothed by 0.1 eV, has peaks of 2.4 at 8.1 eV, 2.6 at 9.1 eV, 4.1 at 10.3 eV and 3.1 at 11.9 eV."]}, "run_times": {"this_property": ["Our DFT code, HSE06 single point with band energies (12 atoms, 24 k-points, bands at 2 k-points): 43 s on 16 vCPUs (Intel Xeon).", "Our DFT code, r²SCAN single point with independent-particle optics (12 atoms, 81 k-points, 96 bands, k·p interpolation between the k-points): 77 s on 4 vCPUs (Intel Xeon).", "Our DFT code, r²SCAN single point with independent-particle optics (12 atoms, 81 k-points, 1 k-point for the optics, 31 empty bands): 24 s on 4 vCPUs (Intel Xeon).", "Together these used 18 vCPU-minutes."]}}